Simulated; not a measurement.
{"conductor": "NiSi (MnP type)", "space_group": "Pnma", "grain_boundary": "asymmetric 104° boundary (2 -3 5)/(-1 0 -1)", "guest": "C", "series": ["One C atom in each repeat of the asymmetric 104° boundary (2 -3 5)/(-1 0 -1) of NiSi (MnP type)"], "method_of_the_energies": "Plane-wave PAW DFT in our DFT code, at 0 K, without vibrations or spin–orbit coupling. The periodic cell has 322 atoms, and two boundaries about 15 Å apart, which an inversion makes alike. r²SCAN relaxed its atoms (to 0.015 eV/Å, on a coarser mesh, and without the program's test for saddles) and its third vector. The energies are single points on a mesh of 16 k-points in the whole zone, in a single layer along the normal, with a Gaussian smearing of 0.15 eV extrapolated to none, and with the search for lower electronic states on. Those in PBEsol and RPBE are on r²SCAN's structures, scaled evenly to each method's own bulk volume. The plane waves fade out smoothly around 540 eV in r²SCAN, 510 eV in PBEsol and 510 eV in RPBE. The segregation energy is the cost of moving the guest to the boundary from the perfect crystal, so a negative one favours the boundary. In the perfect crystal the guest is taken as an added atom, and has the lowest of 3 forms that r²SCAN relaxed, in holes that a learned potential proposed. That cell is fixed, and has 144 sites and 74 k-points. Any of the host's formula units that are gained or lost count at the bulk's energy. The clean boundary has the same cutoffs and k-points.", "method_of_the_resistance": "Landauer transmission at zero bias between two semi-infinite perfect crystals, from plane-wave PAW DFT in our DFT code, in r²SCAN, PBEsol and LAK (the meta-GGA of Lebeda, Aschebrock and Kümmel), all on one structure. The junction's potential comes from a slab of 482 atoms, with about 15 Å or more of each crystal, k-points that span 38 Å or more, a Gaussian smearing of 0.1 eV and no search for lower electronic states. Each crystal's potential comes from a bulk run of its own. The plane waves fade out smoothly around 540 eV in r²SCAN, 510 eV in PBEsol and 570 eV in LAK. The conductance per area, G, is averaged over the electrons' energies at 300 K, with the atoms at rest, and is summed over 38 inequivalent k-points in r²SCAN, on a fixed mesh of 12×6. With G₁ and G₂ the perfect crystals' ballistic conductances, the specific resistance is 1/G − (1/G₁ + 1/G₂)/2, a formula that takes the arriving electrons' directions to be randomised. 1 fΩ m² is 10⁻¹⁵ Ω m². The junction is one boundary of the periodic cell, cut midway to the next on each side, and not relaxed again. The program's second, refined self-consistent run was left out.", "structure_found_by": "The clean boundary is the lowest that r²SCAN relaxed after a search on learned potentials. The learned potential PET-MAD relaxed one C atom in each of 259 of the boundary's holes, which gave 147 unlike sites that lie within 4 Å of its plane and beside a disturbed atom. This series takes that potential's three lowest, and others spread evenly over its ranks. This one was number 3 from the lowest, and r²SCAN relaxed it, with no annealing. The guests repeat with the cell.", "tests": "For three lone O and C atoms at such boundaries in Ru and Cu, finer meshes at the boundary changed the segregation energy by at most 0.025 eV (2.5%). A finer sum over k-points, with 15 Å of each crystal in place of 11, changed the added resistance by at most 3% of itself. Thicker grains weren't tested with a guest. Without one, grains about 1.7 times as thick changed the resistance by 7% in MoSi2, by 4% in Cu and by under 2% in seven other conductors. On 15 ordered grain boundaries in 11 conductors, 25 Å of each crystal in the slab changed the resistance by at most 0.5%. As a second code, SIESTA with TBtrans repeated 21 of our smaller general boundaries and faults in PBEsol, on the same structures and by the same formula. Of those, 9 had guests, and all were drawn at random. Our DFT code's whole resistance differed from SIESTA's by a median 0.9%, and by at most 19%.", "lab_check": "We found no usable measurement of what a known amount of an impurity adds to a boundary's resistance. On elemental metals' clean boundaries this method missed its lab check, as in earlier studies, since real polycrystals resisted up to several times as much. These energies haven't been compared with measurements.", "geometry": {"chosen": "At random, from the boundaries with unlike planes on the two sides that fit a small periodic cell, are turned by over 15° and lie over 10° from a symmetric one. It stands for a general boundary, but isn't a draw from a real film's.", "lower grain": {"plane": "(2 -3 5)", "along_x": "[1 -1 -1]"}, "upper grain": {"plane": "(-1 0 -1)", "along_x": "[1 -1 -1]"}, "disorientation_deg": 104, "that_smallest_equivalent_rotation's_axis_from_the_boundary's_normal_deg": 90, "largest_strain_of_either_grain_in_the_plane_percent": 0.02, "r²SCAN_lattice_constants_A": [5.111, 3.345, 5.569]}, "doubts": ["Some of these results are doubtful; see the notes after them."], "guests_per_nm2": 0.79, "segregation_energy_eV": {"r²SCAN": -1.56, "PBEsol": -1.58, "RPBE": -1.41}, "resistance": {"r²SCAN": {"specific_resistance_fOhm_m2": 1.83, "conductance_per_fOhm_m2": 0.2855, "perfect_crystal's_ballistic_conductance_per_fOhm_m2": {"lower grain": 0.578, "upper grain": 0.624}, "percent_of_channels_reflected": {"lower grain": 50.6, "upper grain": 54.2}, "percent_that_must_reflect_for_want_of_a_channel_at_the_same_wavevector_of_this_cell": {"lower grain": 2.0, "upper grain": 9.0}, "change_in_the_resistance_on_every_other_k_point_percent": -1.9}, "PBEsol": {"specific_resistance_fOhm_m2": 1.76, "conductance_per_fOhm_m2": 0.2931, "perfect_crystal's_ballistic_conductance_per_fOhm_m2": {"lower grain": 0.584, "upper grain": 0.632}, "percent_of_channels_reflected": {"lower grain": 49.8, "upper grain": 53.6}, "percent_that_must_reflect_for_want_of_a_channel_at_the_same_wavevector_of_this_cell": {"lower grain": 2.0, "upper grain": 10.0}, "change_in_the_resistance_on_every_other_k_point_percent": -1.2}, "LAK": {"specific_resistance_fOhm_m2": 1.89, "conductance_per_fOhm_m2": 0.2802, "perfect_crystal's_ballistic_conductance_per_fOhm_m2": {"lower grain": 0.574, "upper grain": 0.617}, "percent_of_channels_reflected": {"lower grain": 51.2, "upper grain": 54.6}, "percent_that_must_reflect_for_want_of_a_channel_at_the_same_wavevector_of_this_cell": {"lower grain": 2.0, "upper grain": 9.0}, "change_in_the_resistance_on_every_other_k_point_percent": -1.3}}, "its_range_across_methods_as_percent_of_their_mean": 6.8, "resistivity_that_one_such_boundary_across_a_line_every_10_nm_would_add_uOhm_cm": {"r²SCAN": 18.3, "PBEsol": 17.6, "LAK": 18.9}, "the_clean_boundary": {"r²SCAN_energy_J_m2": 0.93, "specific_resistance_fOhm_m2": {"r²SCAN": 1.94, "PBEsol": 1.85, "LAK": 2.01}}, "added_resistance": {"fOhm_m2": {"r²SCAN": -0.102, "PBEsol": -0.085, "LAK": -0.121}, "as_percent_of_the_clean": {"r²SCAN": -5.3, "PBEsol": -4.6, "LAK": -6.0}, "agreement": "Every method has the resistance fall.", "fOhm_m2_on_every_other_k_point": {"r²SCAN": -0.107, "PBEsol": -0.1, "LAK": -0.125}}, "the_boundary": {"about": "In r²SCAN, against the perfect crystal with as many atoms. An atom is disturbed if its dozen or so nearest neighbours lie, as a root mean square, over 0.23 Å from their places on either side, where one of the wrong element counts as missing. Those counts, the distances and the holes are of the host's atoms alone. A guest's neighbours reach to 1.25 times its shortest bond to another element, allowing for the atoms' sizes.", "guests": [{"height_over_the_boundary's_plane_A": -0.7, "neighbours_A": [["Si", 1.96], ["Si", 2.01], ["Si", 2.03], ["Si", 2.04], ["Ni", 2.22], ["Ni", 2.34]], "Voronoi_volume_A3": 10.3, "Bader_charge_e": -2.24}], "the_guest_in_the_bulk": {"sort": "an added atom", "neighbours_A": [["Si", 1.82], ["Si", 1.9], ["Ni", 1.9], ["Ni", 1.93], ["Ni", 2.0], ["Si", 2.22]], "Voronoi_volume_A3": 8.2, "Bader_charge_e": -2.14}, "farthest_that_a_host_atom_moved_A": 0.33, "with_the_guests": {"repeat's_area_A2": 126.4, "excess_volume_A3_per_A2": 0.21, "disturbed_atoms_per_nm2": 48.3, "thickness_of_their_layer_A": 6.7, "change_in_pairs_within_2.52_A_per_nm2": {"Si–Si": 2.4, "Si–Ni": -15.8, "Ni–Ni": 7.1}, "shortest_distances_A": {"Si–Si": {"here": 2.35, "in_the_bulk": 2.65}, "Si–Ni": {"here": 2.19, "in_the_bulk": 2.26}, "Ni–Ni": {"here": 2.41, "in_the_bulk": 2.64}}, "roomiest_hole's_distance_to_its_atoms_A": {"here": 2.15, "in_the_bulk": 1.93}}, "clean": {"repeat's_area_A2": 126.4, "excess_volume_A3_per_A2": 0.2, "disturbed_atoms_per_nm2": 48.3, "thickness_of_their_layer_A": 6.7, "change_in_pairs_within_2.52_A_per_nm2": {"Si–Si": 1.6, "Si–Ni": -14.2, "Ni–Ni": 7.9}, "shortest_distances_A": {"Si–Si": {"here": 2.36, "in_the_bulk": 2.65}, "Si–Ni": {"here": 2.2, "in_the_bulk": 2.26}, "Ni–Ni": {"here": 2.42, "in_the_bulk": 2.64}}, "roomiest_hole's_distance_to_its_atoms_A": {"here": 2.14, "in_the_bulk": 1.93}}}, "structure": {"repeat_in_the_plane_A": [[8.2657, 0.0, 0.0], [-1.4951, 15.2944, 0.0]], "lower_crystal": {"fills_the_heights_below_A": -0.118, "vectors_A": [[8.2657, 0.0, 0.0], [-1.4951, 15.2944, 0.0], [-1.8056, -5.7854, 0.753]], "atoms_A": [["Ni", 1.234, 1.689, 2.041], ["Ni", 3.964, 3.693, -0.242], ["Ni", 5.085, 5.758, 0.972], ["Ni", 2.355, 3.754, 3.254], ["Si", 4.046, 1.32, 0.018], ["Si", 1.943, 3.712, 0.986], ["Si", 2.272, 6.127, 2.994], ["Si", 4.376, 3.735, 2.026]]}, "atoms_between_A": [["Si", 3.984, 1.333, -0.038], ["Si", 2.787, 13.961, 0.038], ["Si", 3.823, 9.483, 0.321], ["Ni", 6.967, 11.557, 0.354], ["Ni", 2.886, 11.596, 0.389], ["Si", 1.23, -0.011, 0.497], ["Ni", 0.72, 13.199, 0.642], ["Ni", 4.896, 13.261, 0.666], ["Si", 0.904, 8.215, 0.818], ["Si", 1.863, 3.723, 0.823], ["Ni", 5.026, 5.783, 0.855], ["Ni", 0.925, 5.835, 0.89], ["Si", 0.828, 10.831, 0.912], ["Ni", 7.11, 7.433, 1.251], ["Ni", 3.019, 7.473, 1.272], ["Si", 7.291, 2.391, 1.355], ["Si", 7.13, 5.042, 1.382], ["Si", 6.24, 9.563, 1.399], ["Ni", 1.78, 15.262, 1.705], ["Ni", 7.451, 0.038, 1.736], ["Si", 4.264, 3.737, 1.873], ["Si", 6.952, 13.245, 1.883], ["Ni", 1.171, 1.721, 1.901], ["Ni", 5.238, 1.639, 1.94], ["Si", 3.896, 14.574, 2.351], ["Si", 4.137, 11.939, 2.407], ["Si", 5.103, 7.448, 2.439], ["Ni", 4.223, 9.566, 2.613], ["Ni", 0.033, 9.506, 2.621], ["Si", 1.134, 13.282, 2.923], ["Si", 2.127, 6.178, 2.935], ["Ni", 2.076, 11.171, 2.935], ["Ni", 6.255, 11.223, 2.955], ["Ni", 6.297, 3.713, 3.06], ["Ni", 2.24, 3.782, 3.083], ["Si", 2.182, 8.826, 3.123], ["Si", 3.174, 1.666, 3.132], ["Ni", 4.263, 5.451, 3.355], ["Ni", 0.079, 5.377, 3.404], ["Si", 7.486, 7.516, 3.568], ["Si", 0.164, 3.005, 3.592], ["Si", 0.474, 0.341, 3.637], ["Ni", 3.18, 13.247, 4.133], ["Si", 0.054, 11.195, 4.152], ["Ni", -0.88, 13.31, 4.156], ["Si", 5.641, 1.679, 4.198], ["Ni", 5.157, 14.906, 4.312], ["Ni", 1.084, 14.961, 4.433], ["Si", 6.265, 5.367, 4.568], ["Si", 5.455, 9.932, 4.702], ["Si", 5.311, 12.554, 4.706], ["Ni", 5.481, 7.549, 4.706], ["Ni", 1.293, 7.514, 4.71], ["Si", 3.459, 4.135, 5.07], ["Si", 3.385, 6.741, 5.139], ["Ni", -0.716, 9.16, 5.223], ["Ni", 3.409, 9.107, 5.271], ["Si", 2.452, 11.258, 5.277], ["Ni", 7.732, 1.666, 5.3], ["Ni", 3.512, 1.799, 5.345], ["Ni", 1.322, 3.404, 5.553], ["Si", 3.168, 14.949, 5.659], ["Si", 0.323, 5.44, 5.699], ["Ni", 5.522, 3.307, 5.727], ["Si", 1.487, 0.993, 5.957], ["Si", 0.427, 13.697, 6.331], ["Ni", 4.518, 11.206, 6.409], ["Ni", 0.376, 11.31, 6.411], ["Si", 1.405, 9.214, 6.458], ["Si", 5.819, 15.064, 6.535], ["Ni", 6.605, 12.847, 6.614], ["Ni", 2.431, 5.347, 6.728], ["Ni", 6.517, 5.428, 6.79], ["Si", 6.787, 7.765, 6.868], ["Si", 7.56, 3.284, 6.868], ["Ni", 2.589, 12.938, 6.886], ["Ni", 4.63, 7.1, 7.014], ["Si", 6.59, 10.417, 7.093], ["Ni", 0.732, 7.148, 7.096], ["Si", 4.585, 1.792, 7.329], ["Si", 4.468, 4.496, 7.442], ["C", 2.554, 1.816, 7.475], ["Si", 4.139, 9.301, 7.772], ["Ni", 3.901, 15.054, 7.828], ["Si", 1.727, 3.514, 7.993], ["Si", 4.776, 12.86, 8.011], ["Si", 2.866, 6.86, 8.319], ["Si", 1.641, 0.257, 8.355], ["Si", 1.279, 11.064, 8.467], ["Ni", 6.249, 14.442, 8.68], ["Ni", -0.791, 11.794, 8.791], ["Si", 2.013, 14.206, 8.819], ["Ni", 3.438, 11.304, 8.826], ["Ni", 2.103, 8.957, 8.837], ["Ni", 6.173, 8.791, 8.851], ["Si", 7.155, 4.976, 8.916], ["Si", 0.034, 7.921, 9.023], ["Ni", 3.708, 2.906, 9.032], ["Si", 6.577, 1.291, 9.034], ["Ni", -0.241, 2.959, 9.04], ["Ni", 1.036, 5.654, 9.081], ["Ni", 5.128, 5.85, 9.12], ["Ni", 4.623, 0.635, 10.189], ["Ni", 1.421, 12.565, 10.256], ["Ni", 5.509, 12.622, 10.273], ["Ni", 0.413, 0.686, 10.288], ["Ni", 0.213, 9.8, 10.314], ["Si", -0.61, 13.574, 10.352], ["Ni", 4.284, 9.597, 10.374], ["Ni", 5.891, 3.608, 10.378], ["Si", 6.366, 10.547, 10.44], ["Ni", 1.727, 3.667, 10.451], ["Ni", 7.196, 6.662, 10.49], ["Ni", 3.019, 6.713, 10.524], ["Si", 2.527, 1.525, 10.528], ["Si", 3.834, 4.57, 10.592], ["Si", 5.144, 7.55, 10.649], ["Si", 5.081, 14.878, 10.887], ["Si", 3.491, 11.768, 11.044], ["Si", 2.214, 8.837, 11.149], ["Si", 7.92, 2.727, 11.264], ["Si", 0.963, 5.787, 11.284], ["Si", 2.502, 14.147, 11.609], ["Si", 5.451, 1.941, 11.84], ["Si", -0.126, 8.118, 11.95], ["Si", 1.155, 11.081, 11.953], ["Si", 6.788, 4.986, 11.962], ["Si", 6.536, 12.328, 12.387], ["Si", 1.238, 0.131, 12.389], ["Si", 5.247, 9.301, 12.511], ["Si", 2.625, 3.185, 12.537], ["Ni", 0.397, 13.255, 12.538], ["Ni", 4.488, 13.286, 12.558], ["Ni", 3.378, 0.976, 12.592], ["Si", 3.973, 6.28, 12.622], ["Ni", 7.423, 0.967, 12.656], ["Ni", -0.911, 10.188, 12.668], ["Ni", 4.731, 4.093, 12.708], ["Ni", 3.191, 10.194, 12.74], ["Ni", 6.089, 7.168, 12.765], ["Ni", 1.899, 7.226, 12.801], ["Ni", 0.568, 4.132, 12.805], ["Ni", 6.68, 14.115, 13.969], ["Ni", 2.502, 14.153, 13.973], ["Ni", 1.292, 1.899, 14.036], ["Ni", 5.355, 11.073, 14.077], ["Ni", 5.374, 1.92, 14.093], ["Ni", 2.678, 5.013, 14.126], ["Ni", 4.047, 8.079, 14.171], ["Ni", 1.172, 11.095, 14.184], ["Si", 4.619, 15.032, 14.187], ["Ni", 6.758, 5.016, 14.198], ["Si", 3.296, 12.008, 14.219], ["Ni", -0.141, 8.093, 14.224], ["Si", 7.492, 2.81, 14.244], ["Si", 0.615, 5.927, 14.356], ["Si", 1.991, 8.961, 14.411], ["Si", 0.438, 13.241, 14.808], ["Si", 3.304, 0.995, 14.849], ["Si", -0.892, 10.204, 14.948], ["Si", 4.696, 4.094, 14.958], ["Si", 6.071, 7.175, 15.013]], "upper_crystal": {"fills_the_heights_above_A": 15.274, "vectors_A": [[-1.3541, -3.0589, 0.0], [6.9116, -3.0589, 0.0], [-3.16, 1.3985, 3.7652]], "atoms_A": [["Ni", -1.315, 17.709, 16.417], ["Ni", 1.415, 14.671, 16.474], ["Ni", 2.537, 14.175, 14.132], ["Ni", -0.193, 17.212, 14.074], ["Si", 1.498, 16.464, 18.052], ["Si", -0.605, 15.566, 15.633], ["Si", -0.276, 15.42, 12.496], ["Si", 1.827, 16.318, 14.915]]}}, "notes_on_the_results": {"doubts": ["Atoms in the middle between the two boundaries lie up to 0.2 Å from the crystal's sites, so the junction is strained where it meets the perfect crystals, and a longer cell may give other values.", "In r²SCAN, PBEsol and LAK: a crystal's potential in the slab strays from its bulk's by over 0.15 eV somewhere, so the slab may be too short."]}, "run_times": ["relaxations of the guest in the boundary's holes, on the learned potential PET-MAD (322 atoms): 1,772 s on 32 vCPUs (AMD EPYC).", "r²SCAN relaxation of the boundary with its guest, in our DFT code (322 atoms): 829 s on 16 vCPUs (AMD EPYC 9755).", "r²SCAN single points of the grains' perfect crystals, in our DFT code (8 atoms): 9 s on one H200.", "r²SCAN relaxation of the clean boundary, in our DFT code (320 atoms): 12 s on one H200.", "relaxations of the guest in the perfect crystal's holes, on the learned potential PET-MAD (145 atoms): 252 s on 32 vCPUs (AMD EPYC).", "r²SCAN relaxation of the guest in the perfect crystal, in our DFT code, 3 runs (145 atoms): 12 to 14 s each on one H100.", "r²SCAN single point of the perfect supercell, in our DFT code, 2 runs (144 atoms): 12 to 39 s each on one H200.", "r²SCAN single point of the guest in the perfect crystal, in our DFT code (145 atoms): 65 s on one H100.", "PBEsol relaxation of the bulk, in our DFT code (8 atoms): 23 s on 16 vCPUs (AMD EPYC).", "PBEsol single point of the guest in the perfect crystal, in our DFT code (145 atoms): 40 s on one H100.", "PBEsol single point of the perfect supercell, in our DFT code (144 atoms): 33 s on one H200.", "RPBE relaxation of the bulk, in our DFT code (8 atoms): 23 s on 16 vCPUs (AMD EPYC).", "RPBE single point of the guest in the perfect crystal, in our DFT code (145 atoms): 43 s on one H100.", "RPBE single point of the perfect supercell, in our DFT code (144 atoms): 41 s on one H200.", "r²SCAN single point of the bicrystal with its guests, in our DFT code (322 atoms): 1,332 s on 32 vCPUs (AMD EPYC).", "r²SCAN single points of the grains' perfect crystals, in our DFT code (8 atoms): 22 s on one H100.", "PBEsol single point of the bicrystal with its guests, in our DFT code (322 atoms): 968 s on 32 vCPUs (AMD EPYC 9755).", "PBEsol single points of the grains' perfect crystals, in our DFT code (8 atoms): 15 s on one H100.", "RPBE single point of the bicrystal with its guests, in our DFT code (322 atoms): 628 s on 32 vCPUs (Intel Xeon).", "RPBE single points of the grains' perfect crystals, in our DFT code (8 atoms): 19 s on one H100.", "r²SCAN single point of the bicrystal, in our DFT code (320 atoms): 73 s on one H100.", "PBEsol single point of the bicrystal, in our DFT code (320 atoms): 36 s on one H100.", "RPBE single point of the bicrystal, in our DFT code (320 atoms): 36 s on one H100.", "r²SCAN transmission in our DFT code, 2 runs (481 to 482 atoms): 273 to 302 s each on one H100.", "PBEsol transmission in our DFT code, 2 runs (481 to 482 atoms): 293 to 295 s each on one H100.", "LAK transmission in our DFT code, 2 runs (481 to 482 atoms): 510 to 511 s each on one H100.", "r²SCAN relaxation of the boundary with its guests taken out again, in our DFT code (320 atoms): 288 s on 16 vCPUs (AMD EPYC)."]}